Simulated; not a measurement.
{"formula": "La2IrPdZn", "space_group": "P4/nmm", "property": "plasma frequency and Fermi velocity", "method": {"name": "r²SCAN", "program": "The DFT code and BoltzTraP2 26.3.1", "known_error": "In our tests on 28 metals, its plasma frequencies missed the measured ones by 13% in the median and were mostly too high, most of all in the magnets Fe and FeSn, at 1.7 and 2.6 times the measured."}, "notes": ["BoltzTraP2 interpolated the bands from 98 irreducible k-points. The sums over the Fermi surface are at 300 K, without spin–orbit coupling. The plasma frequency is Drude's, unscreened. All electrons are taken to have one mean free path λ, which isn't calculated. Correlations that make electrons heavier are left out."], "values": {"plasma_frequency_eV": 3.29, "rms_fermi_velocity_1e5_m_per_s": 4.56, "resistivity_times_mean_free_path_1e-16_ohm_m2": 23.8, "lowest_plasma_frequency_eV": 1.67, "highest_plasma_frequency_eV": 3.85, "resistivity_times_mean_free_path_along_best_axis_1e-16_ohm_m2": 18.6, "resistivity_times_mean_free_path_along_worst_axis_1e-16_ohm_m2": 54.3}, "structure": {"origin_choice": 2, "cell": {"a": 4.183, "c": 13.728}, "sites": [["La", "2c", 0.25, 0.25, 0.1896], ["La", "2c", 0.25, 0.25, 0.6058], ["Ir", "2c", 0.25, 0.25, 0.3864], ["Pd", "2c", 0.25, 0.25, 0.8837], ["Zn", "2a", 0.75, 0.25, 0]], "relaxed_in": "r²SCAN", "starting_structure": "a calculated one from the Alexandria database"}, "ground_state": {"method": "r²SCAN", "program": "dft", "energy_above_hull_meV_per_atom": 55, "magnetic_order": "none"}, "notes_on_the_results": {"notes": ["The plasma frequency is 3.85 eV in the ab plane and 1.67 along c, with a root mean square of 3.29. On their own k-mesh, these sums have 0.48 states per eV and atom at the Fermi level.", "The resistivity times λ is 18.6 × 10⁻¹⁶ Ω m² in the ab plane and 54.3 along c, with a harmonic mean of 23.8."]}, "run_times": {"this_property": ["r²SCAN single point with band energies (10 atoms, 196 k-points, bands at 45 k-points): 26 s on 4 vCPUs (Intel Xeon).", "r²SCAN single point with band energies, 2 runs (10 atoms, 196 k-points): 14 s (bands at 98 k-points) and 19 s (bands at 320 k-points) on 16 vCPUs (Intel Xeon).", "BoltzTraP2, band interpolation and Boltzmann transport, 2 runs (10 atoms, 5 bands): 4 s (98 irreducible k-points) and 5 s (45 irreducible k-points) on 4 vCPUs (AMD EPYC).", "Together these used 11 vCPU-minutes."]}}